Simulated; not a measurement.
{"formula": "SnTeS4", "space_group": "P2/m", "property": "orbital make-up of the electronic states", "method": {"name": "r²SCAN+rVV10, with Löwdin's projections of the states", "program": "our DFT code", "known_error": "In our tests on 61 crystals, our DFT code and VASP agreed within 0.05 eV on a centre and 1 point on a share nine times in ten, but another choice of orbitals often changes a share by 10 to 60% of itself, and typically moves a centre by 0.1 eV, or by 0.3 for an early metal's d and 0.7 for a metal's p."}, "notes": ["Our DFT code projects the states on free atoms' orbitals, made orthogonal by Löwdin's method, and our own script averages over energy, so counts and shares are approximate.", "A shell's centre is the mean energy of the middle 80% of its filled states, over all its element's atoms, and its marks are the means around their 10% and 90% points. Its count includes its share of the bonds, so a formally empty shell has one too.", "Energies are from the valence-band top, and states are counted down to −17 eV. A shell may have gaps between its marks, so its centre is a mean and needn't be a level. Weight in a distant band can pull a mark far out, and the centre too.", "The shares of the highest filled and the lowest empty state are means over any states that are degenerate with them. Those within 0.3 eV can differ, since a flatter band nearby can outweigh that state.", "The rest of the states lies in shells that aren't named, such as most elements' outer s, or in no orbital, as between the atoms.", "These states are calculated without spin–orbit coupling, which would split Sn 5p and Te 5p.", "The remaining notes are on the crystal's structure and ground state.", "Without spin–orbit coupling, a narrow gap in r²SCAN+rVV10 of a compound of Sb, Te, Hg or Tl can be too wide as well as too narrow."], "caution": "The crystal's structure or ground state is in some doubt; see the notes after the results.", "structure": {"cell": {"a": 6.479, "b": 3.724, "c": 5.955, "beta": 89.96}, "sites": [["Sn", "1a", 0, 0, 0], ["Te", "1e", 0.5, 0.5, 0], ["S", "2m", 0.3214, 0, 0.2562], ["S", "2n", 0.1561, 0.5, 0.7513]], "relaxed_in": "r²SCAN+rVV10", "starting_structure": "a calculated one from the Open Quantum Materials Database"}, "values": {"filled_shells": {"Sn 5s": {"electrons_per_atom": 1.2, "centre_eV": -8.31, "lower_mark_eV": -14.1, "upper_mark_eV": -6.2}, "Sn 5p": {"electrons_per_atom": 2.0, "centre_eV": null, "lower_mark_eV": null, "upper_mark_eV": -2.6}, "Te 5s": {"electrons_per_atom": 2.0, "centre_eV": -11.15, "lower_mark_eV": -15.3, "upper_mark_eV": -1.3}, "Te 5p": {"electrons_per_atom": 3.0, "centre_eV": null, "lower_mark_eV": null, "upper_mark_eV": -3.1}, "S 3p": {"electrons_per_atom": 4.5, "centre_eV": -2.74, "lower_mark_eV": -5.9, "upper_mark_eV": -0.9}}, "shares_within_0.3_eV_of_the_valence_band_top_percent": {"S 3p": 82, "Te 5s": 15, "Te 5p": 1, "Sn 5p": 1, "the rest": 2}, "shares_within_0.3_eV_of_the_conduction_band_bottom_percent": {"S 3p": 49, "Sn 5s": 32, "Te 5p": 7, "Sn 5p": 1, "the rest": 10}, "shares_of_the_highest_filled_state_percent": {"S 3p": 84, "Te 5s": 15, "the rest": 1}, "shares_of_the_lowest_empty_state_percent": {"S 3p": 49, "Sn 5s": 36, "Te 5p": 3, "Sn 5p": 1, "the rest": 11}}, "ground_state": {"method": "r²SCAN+rVV10", "program": "our DFT code", "energy_above_hull_meV_per_atom": 57, "magnetic_order": "none"}, "notes_on_the_results": {"notes": ["Part of Sn 5p lies far down, among the s bands, which pull its lower mark down to −13.7 eV, and can pull its centre too, which comes out at −6.48 eV, so neither is given as a value.", "Part of Te 5p lies far down, among the s bands, which pull its lower mark down to −12.1 eV, and can pull its centre too, which comes out at −5.44 eV, so neither is given as a value.", "The remaining notes are on the crystal's structure and ground state.", "The crystal's relaxation moved far from the starting structure."]}, "run_times": {"this_property": ["Our DFT code, r²SCAN+rVV10 single point with density of states (6 atoms, 140 k-points, 1,350-point k-mesh for the density of states): 20 s on 16 vCPUs (AMD EPYC)."]}}